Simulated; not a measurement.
{"formula": "CsTlZn2Cl8", "space_group": "R-3", "property": "refractive index and optical absorption", "method": {"name": "r²SCAN+rVV10 by independent particles, moved to HSE06's gap, without excitons, local fields, phonons or spin–orbit coupling", "program": "dft", "known_error": "In our tests on 54 crystals with direct gaps over 1.2 eV, it missed the refractive index measured below the gap by 3% on average, while Abbe numbers were about a quarter too high, and absorption near the edge was often only half the measured."}, "notes": ["If p, d or f levels of Tl form a band edge, spin–orbit coupling mixes them, which can brighten a weak or forbidden transition, though not one that parity forbids, and can shrink the spread between polarisations.", "The onsets share the error of HSE06's gap. In our tests on 31 oxides and halides of Zn, Cd, Ga, In, Ge, Sn or Sb, HSE06's gap was nearly always narrower than the measured one, by 0.55 eV on average.", "The remaining notes are on the crystal's structure and ground state.", "The gap of a halide in r²SCAN+rVV10 is typically 25 to 35% too narrow, by our tests."], "caution": "The crystal's structure or ground state is in some doubt; see the notes after the results.", "structure": {"cell": {"a": 6.324, "c": 27.596}, "sites": [["Cs", "3a", 0, 0, 0], ["Tl", "3b", 0, 0, 0.5], ["Zn", "6c", 0, 0, 0.2492], ["Cl", "6c", 0, 0, 0.3284], ["Cl", "18f", 0.0104, 0.3472, 0.7788]], "relaxed_in": "r²SCAN+rVV10", "starting_structure": "a calculated one from the Alexandria database"}, "values": {"refractive_index_at_long_wavelengths": 1.88, "electronic_permittivity": 3.53, "refractive_index_at_589_nm": 1.96, "refractive_index_at_589_nm_by_polarisation": {"across c": 1.95, "along c": 1.98}, "birefringence_at_long_wavelengths": 0.014, "birefringence_at_589_nm": 0.029, "abbe_number": null, "onset_of_direct_absorption_at_1_per_μm_eV": 2.66, "onset_above_band_gap_eV": 0.09, "onset_of_direct_absorption_at_10_per_μm_eV": 3.47, "direct_absorption_at_589_nm_per_μm": 0, "efficiency_of_an_ideal_solar_cell_0.5_μm_thick_by_direct_absorption_percent": 8.7}, "ground_state": {"method": "r²SCAN+rVV10", "program": "dft", "energy_above_hull_meV_per_atom": 26, "magnetic_order": "none"}, "notes_on_the_results": {"notes": ["Every transition is moved up by 0.82 eV, which makes the least direct gap 2.62 eV, as in HSE06. The band gap in HSE06 is 2.57 eV, and without phonons nothing is absorbed between the two.", "The transition across r²SCAN+rVV10's least direct gap, at Γ, is weak: its Kane energy 2|p|²/m is 0.30 eV, as a mean over polarisations (0.45 across c and 0.00 along c). That is summed over the 2 transitions within about 0.03 eV of the lowest. The first transition at that point whose mean Kane energy is 1 eV or more lies 0.83 eV higher.", "Some polarisation reaches 1 per μm at 2.64 eV, and at 2.76 eV all of them do, a spread of 0.12 eV. By axis, it is first reached at 2.64 eV across c and 2.76 eV along c.", "Up to 10 eV, the mean ε₂, smoothed by 0.1 eV, has 6 peaks, of which the lowest in energy and the most prominent are 1.5 at 3.7 eV, 1.6 at 5.3 eV, 2.6 at 6.0 eV and 2.3 at 7.2 eV.", "The mean index rises by 0.1069 from 656 to 486 nm, for an Abbe number of 9.0, which doesn't count, since the crystal absorbs at or near those wavelengths.", "Sunlight (AM1.5G) offers 5.4 mA/cm² above the band gap of 2.57 eV, of which a film 500 nm thick on a mirror, with no reflection at its front, absorbs 4.2 by direct transitions. With only the radiative loss of a perfect absorber with that gap, a film's efficiency would be 8.7%.", "The remaining notes are on the crystal's structure and ground state.", "The crystal's relaxation moved far from the starting structure."]}, "run_times": {"this_property": ["HSE06 single point with band energies (12 atoms, 32 k-points, bands at 3 k-points): 18 s on 16 vCPUs (Intel Xeon).", "r²SCAN+rVV10 single point with independent-particle optics (12 atoms, 49 k-points, 109 bands, k·p interpolation between the k-points): 18 s on 4 vCPUs (AMD EPYC).", "r²SCAN+rVV10 single point with independent-particle optics (12 atoms, 49 k-points, 1 k-point for the optics, 22 empty bands): 16 s on 4 vCPUs (AMD EPYC).", "Together these used 7.1 vCPU-minutes."]}}